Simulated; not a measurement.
{"formula": "Bi3AsS3", "space_group": "P2_1/m", "property": "Seebeck coefficient against doping and temperature", "of": {"carriers": "holes"}, "method": {"name": "Boltzmann equation at a constant relaxation time, on HSE06's bands with spin–orbit coupling, as our own script fitted them to its levels and r²SCAN's", "program": "The DFT code and BoltzTraP2 26.3.1", "known_error": "In our tests on five undoped semimetals at 300 K, it had the wrong sign in two, and missed the measured coefficients by 8 to 79 μV/K, while it gave another, Fe₂VAl, a false gap of about 1 eV. In later tests with the DFT code on ScAs and WSi₂, whose bands overlap by over 1 eV, it had the right signs, and missed their small coefficients by up to 7 μV/K. In our tests on 16 doped crystals with gaps under 1 eV in r²SCAN, it missed 66 measured coefficients by 20 μV/K in the median, and nine in ten by under 70. Our checks add no k-points between the lines that a note describes, so a value can occasionally be off by several times what they show, above all where many bands cross near an edge, as in a supercell."}, "notes": ["Each mass is that of one parabolic band with as many holes and the same conductivity or Seebeck coefficient. Those are of the holes alone, and count the undoped crystal's own among them.", "While one sign of carrier conducts, the coefficient depends on how the relaxation time changes with energy, and not on its length. The second set of values has scattering in proportion to the density of states, which in doped crystals missed measurements by more, nearly always falling short, and sometimes had the wrong sign.", "The highest power factor is sought among the dopings of 10¹⁷ to 10²¹ per cm³ that give the coefficient the carriers' own sign, and leave the Fermi level within 0.5 eV of the gap.", "Doping only moves the Fermi level in the static crystal's bands, which is crude at 10²¹ per cm³. Phonon drag and polarons are left out, and whether the crystal can be so doped or so heated isn't calculated.", "The remaining notes are on the crystal's structure and ground state.", "Without spin–orbit coupling, the gap in r²SCAN+rVV10 of a compound of Pb, Bi or Po can be far wider than the real one, as it is in PbTe and Bi₂Te₃.", "With spin–orbit coupling a gap in r²SCAN+rVV10 is usually too narrow, so it needn't be nearer the real one than the gap without."], "caution": "Some of these results are doubtful; see the notes after them.", "structure": {"cell": {"a": 8.153, "b": 4.124, "c": 11.46, "beta": 100.09}, "sites": [["Bi", "2e", 0.093, 0.25, 0.3542], ["Bi", "2e", 0.6017, 0.25, 0.352], ["Bi", "2e", 0.7271, 0.25, 0.9003], ["As", "2e", 0.663, 0.25, 0.6447], ["S", "2e", 0.0447, 0.25, 0.1235], ["S", "2e", 0.1647, 0.25, 0.628], ["S", "2e", 0.5217, 0.25, 0.1249]], "relaxed_in": "r²SCAN+rVV10", "starting_structure": "a calculated one from the Alexandria database"}, "values": {"net_doping_per_cm3": [1e+18, 1e+19, 1e+20, 1e+21], "seebeck_coefficient_microvolt_per_K": {"300 K": [117, 198, 84, 33], "600 K": [39, 126, 156, 66], "900 K": [16, 48, 174, 98]}, "seebeck_coefficient_with_scattering_by_density_of_states_microvolt_per_K": {"300 K": [-71, 76, 7, -17], "600 K": [-68, -54, 25, -12], "900 K": [-49, -49, -16, -4]}, "seebeck_coefficient_by_axis_microvolt_per_K": {"best conducting": {"300 K": [124, 195, 76, 29], "600 K": [33, 118, 145, 60], "900 K": [1, 32, 159, 90]}, "second": {"300 K": [118, 203, 89, 38], "600 K": [57, 143, 166, 73], "900 K": [40, 74, 191, 104]}, "third": {"300 K": [1, 222, 138, 34], "600 K": [-11, 98, 209, 71], "900 K": [13, 48, 208, 108]}}, "conductivity_over_relaxation_time_1e18_per_ohm_m_s": {"300 K": [0.76, 2.6, 16, 66], "600 K": [3.0, 3.3, 13, 62], "900 K": [6.2, 6.3, 11, 57]}, "conductivity_over_relaxation_time_by_axis_1e18_per_ohm_m_s": {"best conducting": {"300 K": [1.4, 4.8, 28, 95], "600 K": [5.3, 5.9, 22, 91], "900 K": [11, 11, 18, 84]}, "second": {"300 K": [0.8, 2.7, 17, 85], "600 K": [3.1, 3.6, 14, 80], "900 K": [6.6, 6.8, 13, 73]}, "third": {"300 K": [0.087, 0.21, 2.0, 17], "600 K": [0.51, 0.5, 2.0, 15], "900 K": [1.2, 1.2, 2.1, 14]}}, "undoped_seebeck_coefficient_microvolt_per_K": {"300 K": 28, "600 K": 28, "900 K": 12}, "undoped_seebeck_coefficient_with_scattering_by_density_of_states_microvolt_per_K": {"300 K": -106, "600 K": -68, "900 K": -49}, "undoped_seebeck_coefficient_by_axis_microvolt_per_K": {"best conducting": {"300 K": 37, "600 K": 22, "900 K": -2}, "second": {"300 K": 27, "600 K": 46, "900 K": 36}, "third": {"300 K": -85, "600 K": -23, "900 K": 10}}, "undoped_conductivity_over_relaxation_time_1e18_per_ohm_m_s": {"300 K": 0.72, "600 K": 3.0, "900 K": 6.2}, "undoped_conductivity_over_relaxation_time_by_axis_1e18_per_ohm_m_s": {"best conducting": {"300 K": 1.3, "600 K": 5.3, "900 K": 11}, "second": {"300 K": 0.76, "600 K": 3.1, "900 K": 6.6}, "third": {"300 K": 0.096, "600 K": 0.51, "900 K": 1.2}}, "undoped_carriers_of_each_sign_per_cm3": {"300 K": 1.2e+18, "600 K": 7.9e+18, "900 K": 2.4e+19}, "fermi_level_below_the_valence_band_top_eV": {"300 K": [-0.03, 0.02, 0.12, 0.33], "600 K": [-0.06, -0.03, 0.09, 0.31], "900 K": [-0.09, -0.08, 0.03, 0.28]}, "conductivity_mass_in_electron_masses": {"300 K": [0.1, 0.11, 0.18, 0.43], "600 K": [0.18, 0.18, 0.22, 0.46], "900 K": [0.26, 0.26, 0.29, 0.5]}, "seebeck_mass_in_electron_masses": {"300 K": [0.47, 0.49, 0.63, 1.1], "600 K": [0.63, 0.64, 0.74, 1.1], "900 K": [0.81, 0.82, 0.87, 1.2]}, "highest_power_factor_over_relaxation_time_1e10_W_per_m_K2_s": {"300 K": 12, "600 K": 33, "900 K": 57}, "doping_at_that_power_factor_per_cm3": {"300 K": 3e+19, "600 K": 2e+20, "900 K": 5e+20}, "seebeck_coefficient_at_that_power_factor_microvolt_per_K": {"300 K": 142, "600 K": 120, "900 K": 125}, "gap_of_these_bands_eV": 0.05}, "ground_state": {"method": "r²SCAN+rVV10", "program": "dft", "energy_above_hull_meV_per_atom": 66, "magnetic_order": "none"}, "notes_on_the_results": {"notes": ["The bands are r²SCAN's, corrected by a fit to HSE06's own levels at 48 k-points. Near the edges the fit misses a point that is left out of it by about 9 meV, on average.", "The bands have a gap of 0.05 eV, against a gap of 0.05 eV in r²SCAN with spin–orbit coupling. A narrow gap or an overlap can change much with the method, and these results with it. HSE06 was made self-consistent on a thin k-mesh, which can widen a narrow gap by about 0.05 eV.", "Within 0.3 eV of their top, the valence bands have maxima at a point near k = (0.12, 0, −0.33) (2 valleys), at a point near k = (0, 0.43, 0) (2 valleys, 0.03 eV lower) and at the zone-boundary point k = (0, 0, 0.5) (one valley, 0.27 eV lower). Here k is in the reciprocal axes of the conventional cell. Valleys with a barrier of under 15 meV between them count as one. Where two bands cross, the interpolation can make the crossing look like a valley.", "The sums count the calculated bands' states within 1.2 eV of the band edges, with BoltzTraP2's limit on the Fermi function's argument (fd._FD_XMAX) set to 60. For the second set, our script finds the mean squared velocity at each energy in bins of 0.005 meV, on up to eight randomly shifted k-meshes.", "BoltzTraP2 interpolated the bands from 2,164 k-points that symmetry leaves distinct, and misses further points near the edges by about 1 meV. The crystal's lattice planes lie up to 11.3 Å apart, so each k-point near a band edge was put on a line of 16 across the zone, at right angles to those planes. As a check, the sums were repeated with lines of half as many, and with a Fourier series that is smoother from one line to the next, and on a coarser mesh of the interpolated bands, each time with other random shifts. That changes the given tables of Seebeck coefficients and conductivities by 2% or less, with a coefficient's size taken as at least 86 μV/K and at most 500.", "The undoped crystal's own electrons and holes change the coefficient by 10 μV/K or more up to 10¹⁹ per cm³ at 300 K, up to 10¹⁹ at 600 K and up to 10²⁰ at 900 K, and the second set's often at heavier doping and lower temperature too. Those values hang on the gap, and on giving electrons and holes the same relaxation time.", "The undoped values hang on the gap, and the coefficient above all on the assumption that electrons and holes have the same relaxation time. At 300, 600 and 900 K the two sets disagree even in its sign, so the bands alone don't settle it.", "The values without an axis are for grains of all orientations side by side. In so low a symmetry the axes are the conductivity's principal ones, which are found anew at each doping and temperature. It can conduct under 5% as well along the third as it does at best, so the coefficient there is of little use, and a few carriers of the other sign can set it.", "The remaining notes are on the crystal's structure and ground state.", "The crystal's relaxation moved far from the starting structure."]}, "run_times": {"this_property": ["r²SCAN single point, 2 runs (14 atoms): 9 s (24 k-points) and 19 s (100 k-points) on 4 vCPUs (AMD EPYC).", "r²SCAN single point with band energies, 4 runs (14 atoms, 60 k-points): from 10 s (bands at 50 k-points) to 17 s (bands at 122 k-points) on 16 vCPUs (AMD EPYC), summing to 52 s.", "r²SCAN+SOC single point with band energies, 12 runs (14 atoms, 48 k-points): from 17 s (bands at 6 k-points) to 65 s (bands at 85 k-points) on 16 vCPUs (AMD EPYC), summing to 9.3 min.", "Gaussian-process model of a hybrid's correction to the bands, 4 runs: 2 to 4 s each on 4 vCPUs (AMD EPYC), summing to 11 s.", "HSE06+SOC single point with band energies, 4 runs (14 atoms, 12 k-points, light settings): from 76 s (bands at 9 k-points) to 1.8 min (bands at 12 k-points) on 32 vCPUs (AMD EPYC), summing to 6.2 min.", "r²SCAN+SOC single point with band energies, 16 runs (14 atoms, 48 k-points): from 51 s (bands at 91 k-points) to 6.2 min (bands at 92 k-points) on 16 vCPUs (Intel Xeon), summing to 35 min.", "BoltzTraP2, band interpolation and Boltzmann transport, 4 runs (14 atoms, 9 bands): from 45 s (1,382 irreducible k-points) to 64 s (2,164 irreducible k-points) on 4 vCPUs (AMD EPYC), summing to 3.7 min.", "BoltzTraP2, band interpolation and search for valleys (14 atoms, 9 bands, 704 irreducible k-points): 13 s on 4 vCPUs (AMD EPYC).", "Together these used 16 vCPU-hours."]}}